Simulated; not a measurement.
{"formula": "Cd4BeTe5", "space_group": "I-4", "property": "dielectric response", "method": {"name": "r²SCAN perturbation theory for the field, and r²SCAN+rVV10 finite displacements for the vibrations, at 0 K", "program": "dft", "known_error": "In our tests against measurements, in r²SCAN, electronic permittivities of main-group and closed-shell compounds were typically 4% too high (65 crystals), and static ones under 20 were 4% off (85, mostly measured at room temperature)."}, "notes": ["The indices and the reflectance, at normal incidence, hold well below the gap and above the vibrations, and the polarisability is by Clausius and Mossotti's relation. A single permittivity is a mean over directions, and the single index and the reflectance follow from the mean electronic permittivity. The principal indices are listed lowest first, and the birefringence is their spread.", "Tensors have x along a and y in the plane of a and b, and a Born tensor is that of the atom at its site's listed position, with a row for each direction of the field. An element's sites are numbered in the structure's order.", "The listed frequencies are harmonic, at Γ and transverse, with each degenerate set given once. Stability away from Γ wasn't calculated.", "The static permittivity is for a cell that keeps its shape, so it leaves out any part from a piezoelectric strain.", "The values leave out spin–orbit coupling.", "The remaining notes are on the crystal's structure and ground state.", "The gap in r²SCAN+rVV10 is typically 20 to 30% too narrow, by our tests.", "With spin–orbit coupling a gap in r²SCAN+rVV10 is usually too narrow, so it needn't be nearer the real one than the gap without."], "values": {"static_permittivity": 10.4, "electronic_permittivity": 7.47, "ionic_permittivity": 2.9, "refractive_index": 2.73, "principal_refractive_indices": [2.728, 2.728, 2.742], "birefringence": 0.014, "reflectance_below_the_gap": 0.215, "electronic_polarisability_Å3_per_formula_unit": 51.6, "static_permittivity_tensor": [[10.3, 0, 0], [0, 10.3, 0], [0, 0, 10.4]], "electronic_permittivity_tensor": [[7.44, 0, 0], [0, 7.44, 0], [0, 0, 7.52]], "born_charges_e": [{"site": "Cd", "mean": 2.2, "tensor": [[2.12, 0.11, -0.07], [0.09, 2.26, -0.05], [0.11, 0.01, 2.22]]}, {"site": "Be", "mean": 1.62, "tensor": [[1.63, -0.05, 0], [0.05, 1.63, 0], [0, 0, 1.61]]}, {"site": "Te1", "mean": -2.15, "tensor": [[-2.19, 0.06, 0], [-0.06, -2.19, 0], [0, 0, -2.08]]}, {"site": "Te2", "mean": -2.07, "tensor": [[-1.98, 0.15, 0.08], [0.18, -2.11, -0.14], [0.04, -0.18, -2.1]]}], "infrared_active_frequencies_cm-1": [45, 46, 64, 69, 115, 123, 135, 138, 146, 148, 156, 158, 407, 414], "permittivity_that_each_adds": [0.0, 0.01, 0.18, 0.11, 0.21, 0.12, 0.12, 0.76, 0.5, 0.55, 0.02, 0.01, 0.11, 0.21], "other_optical_frequencies_cm-1": [44, 50, 112, 142, 146, 160], "highest_polar_longitudinal_frequency_cm-1": 423}, "structure": {"cell": {"a": 9.977, "c": 6.362}, "sites": [["Cd", "8g", 0.1027, 0.2914, 0.4993], ["Be", "2a", 0, 0, 0], ["Te", "2c", 0, 0.5, 0.25], ["Te", "8g", 0.0872, 0.817, 0.7801]], "relaxed_in": "r²SCAN+rVV10", "starting_structure": "a calculated one, made by putting other elements into a structure from the Materials Project or the Crystallography Open Database and relaxing it with the learned potential PET-OMat"}, "ground_state": {"method": "r²SCAN+rVV10", "program": "dft", "energy_above_hull_meV_per_atom": 11, "magnetic_order": "none"}, "notes_on_the_results": {"notes": ["Of the 2.90 that the ions add to the mean permittivity, 0.76 comes from the vibration at 138 cm⁻¹ (kinetic energy 50% Te and 49% Cd), 0.55 from that at 148 cm⁻¹ (55% Te and 45% Cd) and 0.50 from that at 146 cm⁻¹ (59% Te and 41% Cd). The lowest vibration that adds 0.1 or more is at 64 cm⁻¹ (54% Cd and 44% Te), and adds 0.18. The polar vibrations' mean frequency, weighted by what each adds and taken over inverse squares, is 124 cm⁻¹.", "The lowest optical vibration's kinetic energy is 60% Cd and 40% Te, and the highest one's 96% Be."]}, "run_times": {"this_property": ["r²SCAN+rVV10 finite-difference Γ-point phonons with their ground state (10 atoms, 45 k-points): 2.9 min on 4 vCPUs (AMD EPYC 9R45).", "r²SCAN DFPT permittivity and Born charges with their ground state (10 atoms, 45 k-points, 6×6×6 k-mesh for the density and further k-points of its own for the field's response): 5.7 min on 4 vCPUs (Intel Xeon 6975P-C).", "Together these used 34 vCPU-minutes."]}}